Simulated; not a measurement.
{"formula": "Al5C3N", "space_group": "P6_3mc", "property": "point defect", "of": {"defect": "B on C's site", "site": ["C", "2a", 0, 0, 0.3455]}, "method": {"name": "r²SCAN supercell at one k-point, searched from several starting structures in PBEsol, relaxed in VASP, given its energies by single points in our DFT code, corrected for its size, and set against HSE06's band edges", "program": "VASP 6.6.1 for the supercells' structures, with our DFT code for their energies, our DFT code for the band edges and the permittivity, and pydefect 0.10.1 for the correction", "known_error": "Twenty-four acceptors' levels were 0.26 eV from measured ones on average, and mostly too deep; formation energies were 0.5 eV off for Schottky and Frenkel pairs, nearly all in halides, and a like calculation of neutral oxygen vacancies was 0.8 eV off. All those tests but the oxygen vacancies' had VASP's energies for the supercells, and not our DFT code's. The cells weren't relaxed again in our DFT code, which would usually change the energies only slightly."}, "notes": ["Aligned by the mean electrostatic potential, HSE06's valence-band top lies 0.52 eV below r²SCAN's, and its conduction-band bottom 0.04 eV below r²SCAN's, whose gap is 1.14 eV with the supercell's settings. Unless it is said below, a deep level stays put while those edges move, so its depth changes by that edge's shift.", "Only the nearest neighbours are listed, so longer bonds may be left out.", "The remaining notes are on the crystal's structure and ground state.", "A real form can lie above another if it is made at high pressure or temperature. DFT can also misrank two forms, as r²SCAN puts rutile above anatase, and hcp Co above bcc.", "The gap in r²SCAN is typically 20 to 30% too narrow, by our tests."], "caution": "Some of these results are doubtful; see the notes after them.", "values": {"host_band_gap_eV": 1.63, "stable_charges": [0, -1], "transition_levels": [{"charges": "0/-1", "above_valence_band_eV": 0.16, "below_conduction_band_eV": 1.47, "kind": "shallow acceptor"}], "formation_energy_with_fermi_level_at_valence_band_top_eV": {"0": 0.79, "-1": 0.95}, "formation_energy_with_fermi_level_in_mid_gap_eV": 0.13, "growth_for_these_energies": {"favours_the_defect": "most", "chemical_potentials_from_elements_at_0_K_eV": {"B": -0.17, "C": -0.28}, "in_equilibrium_with": ["the phases into which the crystal would decompose, in its place", "solid AlN from the Materials Project", "solid Al₃BC from our own calculations", "solid Al₃BC₃ from the Materials Project"]}}, "structure": {"cell": {"a": 3.289, "c": 21.682}, "sites": [["Al", "2a", 0, 0, 0], ["Al", "2a", 0, 0, 0.1883], ["Al", "2b", "1/3", "2/3", 0.0846], ["Al", "2b", "1/3", "2/3", 0.3028], ["Al", "2b", "1/3", "2/3", 0.8946], ["C", "2a", 0, 0, 0.0985], ["C", "2a", 0, 0, 0.3455], ["C", "2b", "1/3", "2/3", 0.9817], ["N", "2b", "1/3", "2/3", 0.218]], "relaxed_in": "r²SCAN", "starting_structure": "a measured one from the Crystallography Open Database"}, "ground_state": {"method": "r²SCAN", "program": "our DFT code", "energy_above_hull_meV_per_atom": 55, "magnetic_order": "none"}, "notes_on_the_results": {"notes": ["Charges from +1 to −1 were calculated, in a supercell of 126 atoms whose images lie 8.7 Å apart. There, at one mean-value k-point, away from Γ, VASP relaxed ten defect structures with PBEsol, and then, with r²SCAN, the best at each charge that the defect held. A relaxation stops, often at its first step in the second functional, once it is predicted to gain under 4 meV more in the first or 8 meV in the second, and that gain is counted. One that runs out of steps may have up to 50 meV left. The size correction (after Kumagai and Oba) uses a static permittivity of 13.8 to 14.4 by axis. Of three sites it is on the one that is lowest at a charge of −1, by 2.48 and 2.85 eV in PBEsol. Its other charges were started only there, and on another site its levels may differ.", "The formation energies and levels are from single points in our DFT code with r²SCAN, at the same k-point, on the structures that VASP relaxed: the perfect cell's and the defect's at charges of +1 and −1. The elements' energies are our DFT code's too, as the chemical potentials are. The structures, the spins, the orbitals that decide which states count and the band masses are VASP's. So are r²SCAN's own gap and band edges above.", "The level (0/−1) is shallow: no deeper state of its hole was found by a search that began in PBEsol, and a hydrogen-like model with a calculated band mass of 2.3 free-electron masses binds it by roughly 0.16 eV.", "At a charge of −1, it has 6 Al at 2.12 to 2.17 Å, where C had 6 Al at 2.11 to 2.18 Å.", "These energies put the crystal 55 meV per atom above its competing phases of other formulas, so it is taken as level with them, which narrows the chemical potentials' range or fixes them.", "With the Fermi level at the valence-band top, the formation energy is 5.30 eV at a charge of +1. By these runs that charge is never stable, and in a larger cell the defect may not keep it.", "N₂ is taken as no richer than at 1000 K and 1 bar, and all else is at 0 K. With the Fermi level less than 0.68 eV below the conduction-band bottom its energy is below zero, so it would form until it had pushed the Fermi level back. No growth is in equilibrium with so unstable a crystal. Its own atoms' chemical potentials are on average 0.05 eV higher than those that are used, and one element's may be several times that, which would shift the formation energies, but not the levels.", "The remaining notes are on the crystal's structure and ground state.", "Another structure of this formula, one from the Materials Project in space group P6_3/mmc, lies 9 meV per atom below the crystal."]}, "run_times": {"this_property": ["Our DFT code, r²SCAN single point, 4 runs: from 10 s (18 atoms, 98 k-points) to 49 s (126 atoms, 1 k-point) on 4 vCPUs, summing to 2.1 min.", "Our DFT code, HSE06 single point (18 atoms, 128 k-points): 36 s on 16 vCPUs (AMD EPYC).", "Our DFT code, r²SCAN single point with band energies (18 atoms, 162 k-points, bands at 4 k-points): 32 s on 4 vCPUs (Intel Xeon).", "Our DFT code, r²SCAN DFPT Γ-point phonons, permittivity and Born charges with their ground state (18 atoms, 128 k-points, further k-points of its own for the field's response): 39 s on 16 vCPUs (AMD EPYC).", "pydefect, finite-size charge corrections, 11 runs: 2 to 3 s each on 4 vCPUs (AMD EPYC), summing to 30 s.", "Its runs, timed or not, include those on the perfect crystal, and any on an element, but not those behind its hull of competing phases."]}}